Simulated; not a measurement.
{"formula": "Li3Cu4CrO8", "space_group": "C2/m", "property": "relaxed structure and formation energy", "method": {"name": "r²SCAN+U (U = 1 eV on Cr)", "program": "dft", "known_error": "On oxides and halides with a U in our tests, it missed measured formation enthalpies by 0.03 eV per atom and volumes by 1% on average. Its competing phases and elements may have used any of our builds. Put on one zero, their energies agreed within 0.13 meV per atom in nine of ten, but about one magnetic run in fifty ended in another state."}, "notes": ["A learned potential took the relaxation's first steps, and DFT finished it. No distortion of lower symmetry was looked for, except any that an order of spins or orbitals brings, so the crystal may be unstable against one.", "The hull is built from a list of measured and predicted phases of these elements, in the same method. Most of those were relaxed by a learned potential and then loosely by DFT, which in a few left the potential's cell as it was.", "The energies of the metals with a U, and of O₂, F₂ and Cl₂, each have a shift that is fitted to measured formation enthalpies.", "The states at the Fermi level are averaged over about 0.1 eV.", "A label such as Li1 counts that element's sites, in the structure's order.", "The formation energy is relative to bcc Li, fcc Cu, Cr's fitted energy and O₂'s fitted energy.", "Our list of phases has no other structure of this formula, so none was compared.", "r²SCAN binds monovalent Cu in oxides too weakly against divalent Cu and the metal, by about 0.1 eV for each Cu atom in our test against measurement. So it makes Cu₂O unstable against CuO and Cu, though the real one is stable.", "r²SCAN+U can choose the wrong magnetic order, or give one to a crystal that really has none."], "caution": "Some of these results are doubtful; see the notes after them.", "structure": {"cell": {"a": 10.75, "b": 5.608, "c": 5.555, "beta": 119.31}, "sites": [["Li", "2a", 0, 0, 0], ["Li", "4f", 0.25, 0.25, 0.5], ["Cu", "2b", 0, 0.5, 0], ["Cu", "2c", 0, 0, 0.5], ["Cu", "4e", 0.25, 0.25, 0], ["Cr", "2d", 0, 0.5, 0.5], ["O", "4i", 0.2062, 0, 0.7401], ["O", "4i", 0.289, 0, 0.2571], ["O", "8j", 0.0265, 0.2644, 0.2669]], "relaxed_in": "r²SCAN+U (U = 1 eV on Cr)", "before_relaxation": {"source": "a calculated one from the Alexandria database", "space_group": "C2/m", "cell": {"a": 10.972, "b": 5.681, "c": 5.632, "beta": 119.04}, "sites": [["Li", "2a", 0, 0, 0], ["Li", "4f", 0.25, 0.25, 0.5], ["Cu", "2b", 0, 0.5, 0], ["Cu", "2c", 0, 0, 0.5], ["Cu", "4e", 0.25, 0.25, 0], ["Cr", "2d", 0, 0.5, 0.5], ["O", "4i", 0.2005, 0, 0.7406], ["O", "4i", 0.2886, 0, 0.2525], ["O", "8j", 0.0318, 0.2651, 0.2696]]}}, "values": {"formation_energy_eV_per_atom": -1.451, "energy_above_hull_meV_per_atom": 59, "band_gap_eV": 0.0, "states_at_fermi_level_per_eV_per_atom": 0.31, "unenhanced_sommerfeld_coefficient_mJ_per_K2_per_mol_of_atoms": 0.72, "density_g_per_cm3": 5.17, "volume_Å3_per_atom": 9.13, "magnetic_order": "antiferromagnetic", "kind_of_order_is_decided_in_this_method": false, "net_moment_μB_per_formula_unit": 0.0, "dimensions_of_bonding": 3, "is_polar": false, "nearest_neighbours_Å": {"Cu–O": 1.9, "Cr–O": 1.97, "Li–O": 2.02}, "neighbours": {"Li1": "6 O (4 at 2.02 and 2 at 2.71 Å) [LiO₆ octahedron, uneven bonds, angles 84 to 96°; 2 more O at 3.18 Å]", "Li2": "6 O (2 at 2.10, 2 at 2.12 and 2 at 2.14 Å) [LiO₆ octahedron, angles 81 to 99°]", "Cu1": "4 O at 1.90 Å [CuO₄ square]", "Cu2": "6 O (2 at 1.95 and 4 at 2.08 Å) [CuO₆ octahedron]", "Cu3": "6 O (4 at 1.90 and 2 at 2.59 Å) [CuO₄ square, angles 85 to 95°]", "Cr": "6 O (4 at 1.97 and 2 at 1.99 Å) [CrO₆ octahedron, angles 84 to 96°]", "O1": "3 Cu (2 at 1.90 and 1 at 1.95 Å) and 2 Li at 2.14 Å", "O2": "2 Cu at 1.90 Å, 1 Cr at 1.99 Å and 3 Li (2 at 2.12 and 1 at 2.71 Å)", "O3": "3 Cu (1 at 1.90, 1 at 2.08 and 1 at 2.59 Å), 1 Cr at 1.97 Å and 2 Li at 2.02 and 2.10 Å"}, "shortest_distances_of_other_pairs_Å": {"Li–Cu": 2.78, "Cu–Cr": 2.78, "Li–Li": 2.8, "Cu–Cu": 2.8, "Li–Cr": 3.03}, "lowest_mixture_of_other_formulas": [{"formula": "CuO", "space_group": "C2/c", "share_of_atoms": 0.5, "formation_energy_eV_per_atom": -0.845, "structure_is_from": "the Materials Project"}, {"formula": "Li3CrO4", "space_group": "Pmn2_1", "share_of_atoms": 0.5, "formation_energy_eV_per_atom": -2.174, "structure_is_from": "the Materials Project"}], "energy_above_that_mixture_meV_per_atom": 59}, "notes_on_the_results": {"notes": ["Through its 6 O, Li1 shares edges with 4 Li and 8 Cu, and corners with 6 Cr. Through its 6 O, Li2 shares edges with 4 Li, 4 Cu and 2 Cr, and corners with 8 Cu. Through its 4 O, Cu1 shares edges with 2 Li and 2 Cr, and corners with 4 Li and 8 Cu (Cu–O–Cu 83 to 166°). Through its 6 O, Cu2 shares edges with 6 Li, 4 Cu and 2 Cr, and corners with 4 Cu (Cu–O–Cu 166°). Through its 6 O, Cu3 shares edges with 4 Li, 4 Cu and 2 Cr, and corners with 6 Li and 2 Cu (Cu–O–Cu 83°). Through its 6 O, Cr shares edges with 4 Li and 8 Cu, and corners with 6 Li.", "The magnetic order is undecided, since the lowest states are too close to rank with confidence.", "Occupations of the d shells' natural orbitals, out of 1 for each spin, with U = 1 eV on Cr: Cr, majority 0.97, 0.94, 0.91, 0.33 × 2 and minority 0.26, 0.25, 0.11 × 2, 0.10.", "The electrons with a U may settle in several states, and this is the lowest that a search found in this cell.", "The crystal comes out as a metal with its U, which suits insulators: a U favours moments, and an order of charges or orbitals that would open a gap can be missed."]}, "run_times": {"relaxation_and_ground_state": ["The learned potential PET-OMat, first guess at the structure, which DFT may not use (16 atoms): 13 s on 4 vCPUs (Intel Xeon).", "r²SCAN+U single point, 10 runs: from 11 s (16 atoms, 135 k-points, light settings) to 28 s (32 atoms, 18 k-points, spin-polarised, light settings) on 4 vCPUs (Intel Xeon), summing to 3.4 min.", "r²SCAN+U single point, 37 runs (spin-polarised): from 5 s (16 atoms, 135 k-points, light settings) to 2.6 min (32 atoms, 300 k-points) on 16 vCPUs, summing to 12 min.", "r²SCAN+U search for the lowest filling of the orbitals, 2 runs (spin-polarised, light settings): 18 s (16 atoms, 16 k-points) and 22 s (32 atoms, 8 k-points) on 4 vCPUs (Intel Xeon).", "r²SCAN+U relaxation, 4 runs (spin-polarised): from 16 s (16 atoms, 256 k-points, 6 steps) to 2.7 min (32 atoms, 144 k-points, 13 steps) on 16 vCPUs, summing to 4.6 min.", "r²SCAN+U single point (32 atoms, 64 k-points, spin-polarised, light settings): 3.8 min on 16 vCPUs (Intel Xeon).", "r²SCAN+U single point with band energies (32 atoms, 300 k-points, bands at 243 k-points, spin-polarised): 90 s on 16 vCPUs (AMD EPYC).", "Together these used 6.1 vCPU-hours."]}}